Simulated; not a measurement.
{"formula": "MgPdTe", "space_group": "C2", "property": "electric field gradients and quadrupole couplings", "method": {"name": "r²SCAN", "program": "dft", "known_error": "In our tests on 74 crystals, 83 quadrupole couplings of various elements lay typically 10% from the measured ones, and within 25% four times in five, though small ones can be far off."}, "notes": ["The gradients are for atoms at rest. Vzz is the tensor's principal value of largest size. A coupling is the size of eQVzz/h, for the isotope's tabulated quadrupole moment Q (Stone, IAEA, INDC(NDS)-0833, 2021). A site's number counts its element's sites in the structure's order.", "Spin–orbit coupling is left out, which can move the gradients at and beside Te. In our tests it moved some heavy elements' by next to nothing, and Bi's in Bi₂Se₃ by over half."], "caution": "The crystal's structure or ground state is in some doubt; see the notes after the results.", "structure": {"cell": {"a": 7.958, "b": 4.633, "c": 7.542, "beta": 113.41}, "sites": [["Mg", "2a", 0, 0, 0], ["Mg", "2b", 0, 0.4108, 0.5], ["Pd", "4c", 0.1315, 0.5246, 0.8982], ["Te", "4c", 0.2463, 0.9289, 0.7115]], "relaxed_in": "r²SCAN", "starting_structure": "a calculated one from the Alexandria database"}, "values": {"sites": {"Mg1": {"Vzz_1e21_V_per_m2": 2.4, "asymmetry": 0.2, "Vzz_axis": "at 72° to its shortest bond (to Pd)", "isotope": "25Mg", "quadrupole_coupling_size_MHz": 11.6, "highest_NQR_line_MHz": 3.44}, "Mg2": {"Vzz_1e21_V_per_m2": -1.37, "asymmetry": 0.12, "Vzz_axis": "towards a neighbouring Pd", "isotope": "25Mg", "quadrupole_coupling_size_MHz": 6.61, "highest_NQR_line_MHz": 1.98}, "Pd": {"Vzz_1e21_V_per_m2": null}, "Te": {"Vzz_1e21_V_per_m2": -9.6, "asymmetry": 0.55}}}, "ground_state": {"method": "r²SCAN", "program": "dft", "energy_above_hull_meV_per_atom": 83, "magnetic_order": "none"}, "notes_on_the_results": {"notes": ["In 10²¹ V/m², Vzz comes out as +6.5 (asymmetry 0.12) at Pd. That isn't given as a value, since it's what is left of large parts that cancel, on which our codes have disagreed.", "The remaining notes are on the crystal's structure and ground state.", "Another structure of this formula, one from OQMD in space group F-43m, lies 45 meV per atom below the crystal.", "Without spin–orbit coupling, a narrow gap in r²SCAN of a compound of Sb, Te, Hg or Tl can be too wide as well as too narrow."]}, "run_times": {"this_property": ["r²SCAN single point with electric field gradients (6 atoms, 300 k-points): 28 s on 4 vCPUs (Intel Xeon)."]}}